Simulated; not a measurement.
{"formula": "TaAl5", "space_group": "P6_322", "property": "plasma frequency and Fermi velocity", "method": {"name": "r²SCAN", "program": "The DFT code and BoltzTraP2 26.3.1", "known_error": "In our tests on 28 metals, its plasma frequencies missed the measured ones by 13% in the median and were mostly too high, most of all in the magnets Fe and FeSn, at 1.7 and 2.6 times the measured."}, "notes": ["BoltzTraP2 interpolated the bands from 105 irreducible k-points. The sums over the Fermi surface are at 300 K, without spin–orbit coupling. The plasma frequency is Drude's, unscreened. All electrons are taken to have one mean free path λ, which isn't calculated. Correlations that make electrons heavier are left out."], "structure": {"cell": {"a": 4.964, "c": 8.964}, "sites": [["Ta", "2c", "1/3", "2/3", 0.25], ["Al", "2b", 0, 0, 0.25], ["Al", "2d", "1/3", "2/3", 0.75], ["Al", "6g", 0.664, 0, 0]], "relaxed_in": "r²SCAN", "starting_structure": "a calculated one from the Alexandria database"}, "values": {"plasma_frequency_eV": 3.84, "rms_fermi_velocity_1e5_m_per_s": 4.08, "resistivity_times_mean_free_path_1e-16_ohm_m2": 15.5, "lowest_plasma_frequency_eV": 3.54, "highest_plasma_frequency_eV": 4.38, "resistivity_times_mean_free_path_along_best_axis_1e-16_ohm_m2": 11.9, "resistivity_times_mean_free_path_along_worst_axis_1e-16_ohm_m2": 18.2}, "ground_state": {"method": "r²SCAN", "program": "dft", "energy_above_hull_meV_per_atom": 61, "magnetic_order": "none"}, "notes_on_the_results": {"notes": ["The plasma frequency is 3.54 eV in the ab plane and 4.38 along c, with a root mean square of 3.84. On their own k-mesh, these sums have 0.54 states per eV and atom at the Fermi level.", "The resistivity times λ is 18.2 × 10⁻¹⁶ Ω m² in the ab plane and 11.9 along c, with a harmonic mean of 15.5."]}, "run_times": {"this_property": ["r²SCAN single point with band energies (12 atoms, 320 k-points, bands at 56 k-points): 15 s on 4 vCPUs (AMD EPYC).", "r²SCAN single point with band energies, 2 runs (12 atoms, 320 k-points): 7 s (bands at 105 k-points) and 10 s (bands at 320 k-points) on 16 vCPUs (AMD EPYC).", "BoltzTraP2, band interpolation and Boltzmann transport, 2 runs (12 atoms, 6 bands): 7 s (105 irreducible k-points) and 8 s (56 irreducible k-points) on 4 vCPUs (AMD EPYC).", "Together these used 6.5 vCPU-minutes."]}}